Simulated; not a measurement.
{"compound": "Al2(C4H11N2)2(Me)4", "formula": "C12H34Al2N4", "g_per_mol": 288.4, "ligands_with_charges_guessed_from_their_bond_lengths": {"C4H11N2": "CC(C)(C)N[NH-], bound by 1 N to 2 metal atoms in the start", "Me": "[CH3-], bound by 1 C in the start"}, "crystal": "This packing is hypothetical. The start is the measured structure of Ga2(C4H11N2)2(Me)4 (at 153 K, Werner Uhl et al., 2011, doi:10.1021/ic1019839; COD 4324148), with its Ga replaced by Al. A real crystal of the compound, if there is one, may pack or join in another way, which would probably make it less volatile. Some of its sites were disordered, and only one of each was kept. As it's used here, it's in Pca2_1 and is made of molecules, with 4 C12H34Al2N4 in a primitive cell.", "method": "Plane-wave PAW DFT in VASP 6.6.1, at 520 eV, without spin–orbit coupling. rev-vdW-DF2 relaxed the crystal, with its cell and in its starting symmetry unless a mode at Γ proved clearly unstable, and the free molecule. r²SCAN-D4, r²SCAN+rVV10 and, in all but the dearest crystals, PBE0-D4 are single points on those structures. The compound is taken to stay this crystal and to evaporate whole: melting, other crystal forms, the loss of a ligand and decomposition weren't calculated, so a value doesn't show that it can be sublimed. Each molecule is in a cube that keeps it over 9 Å from its images, with a dipole correction. The crystal's k-mesh is 3×2×1 for its energies, in a primitive cell of 6.3×11.6×24.0 Å, and repeats over at least 10.5 Å for its relaxation. PBE0's exact exchange is cut off at 7 Å in both phases. No other size of molecule was tried in the vapour. Its vibrations weren't calculated, so it has no vapour pressure, and the crystal's stability is untested.", "known_errors": ["In a check against measurements, rev-vdW-DF2 met our marks for enthalpies and temperatures, but missed our mark for changes between like compounds. They're mostly halides, carbonyls, cyclopentadienyls and β-diketonates, with no amide or alkoxide. Some vibrations, single points and gases' shapes were redone after its first scores.", "On 69 measured crystals the enthalpy's mean error was 13% in rev-vdW-DF2, 13% in r²SCAN-D4, 19% in r²SCAN+rVV10 and 11% in PBE0-D4, with biases of +8%, +3%, +17% and +3%. Part of that is the measurements', as two of one compound differ by 13% on average, in the 39 that have several. In rev-vdW-DF2 the change between 92 like pairs was off by 14 kJ/mol (81% of its mean size), with the right sign in 40 of the 53 changes of 10 kJ/mol or more.", "On 29, the kelvins at which a measured pressure is reached were off by 8%, 12%, 8% and 12%, in that order of methods, and the pressures by a mean 1.0, 1.6, 1.0 and 1.7 powers of ten. For the 16 metal-organics, hypothetical packings included, log10 of the calculated pressure over the measured one averaged +1.2, +1.9, +0.1 and +2.4, and 9 M(acac)3's entropies of sublimation were 12 to 20% too high, which r²SCAN+rVV10's high enthalpies offset.", "Hypothetical packings were off by 24% in 25 enthalpies and 15% in 6 temperatures, in rev-vdW-DF2. The worst temperature, ZrBr4's, was off by -44%.", "A second DFT program, our DFT code, repeated 44 early crystals' static energies on the same structures. It differed by a mean 1.5% in r²SCAN+rVV10, but was always lower in rev-vdW-DF2: by 4 to 7% for compounds with carbon, and by up to 18% for halides.", "In small crystals, 680 eV (six tested) or finer grids (five) moved the static energies by 0.6% at most. Another 3 Å on the least vacuum and the mesh's least repeat (eleven) moved them by up to 0.3%, or 2% in SbI3. A larger cell for the vibrations moved six crystals' entropies by up to 1.6%, and their lowest optical modes by up to 7%, but in 39 whose first cell had forces of over 0.04 eV/Å it moved the entropy by up to 6%, and in 17 of those a low mode by 10 to 58%. ", "For a random 30 early molecules of over 35 atoms, a longer search of the gas's shapes, from another seed, gained at most 0.6 kJ/mol (0.3% of the static energy). "], "spin": {"net_unpaired_electrons": "0", "about": "No other spin of the crystal's own molecule was calculated. The monomer's spin was chosen separately."}, "sublimation": [{"change": "Al2(C4H11N2)2(Me)4, crystal → Al2(C4H11N2)2(Me)4, gas", "static_energy_kJ_per_mol": {"rev-vdW-DF2": 122.1, "r²SCAN-D4": 108.2, "r²SCAN+rVV10": 124.8, "PBE0-D4": 100.5, "range": "24.3 kJ/mol, 21% of their mean size"}, "enthalpy_at_298_K_kJ_per_mol_guessed_as_2RT_less": {"rev-vdW-DF2": 117.2, "r²SCAN-D4": 103.2, "r²SCAN+rVV10": 119.8, "PBE0-D4": 95.5, "range": "24.3 kJ/mol, 22% of their mean size"}}, {"change": "1/2 Al2(C4H11N2)2(Me)4, crystal → AlC6H17N2 (the monomer), gas", "static_energy_kJ_per_mol": {"rev-vdW-DF2": 156.7, "r²SCAN-D4": 153.8, "r²SCAN+rVV10": 162.8, "PBE0-D4": 153.6, "range": "9.2 kJ/mol, 6% of their mean size"}, "enthalpy_at_298_K_kJ_per_mol_guessed_as_2RT_less": {"rev-vdW-DF2": 151.7, "r²SCAN-D4": 148.8, "r²SCAN+rVV10": 157.8, "PBE0-D4": 148.6, "range": "9.2 kJ/mol, 6% of their mean size"}}], "parts_of_the_first_static_energy_kJ_per_mol": {"parting_the_rigid_molecules_in_rev-vdW-DF2": 126.0, "their_relaxing_in_the_gas_in_rev-vdW-DF2": -3.9, "the_D4_term_of_r²SCAN-D4": 72.4, "the_D4_term_of_PBE0-D4": 116.4}, "in_rev-vdW-DF2": {"mean_bonds_Å": {"relaxed_crystal": {"Al–C": 1.977, "Al–N": 1.983}, "gas": {"Al–C": 1.972, "Al–N": 1.981}}, "crystal": {"density_g_per_cm3": 1.081, "short_contacts_between_molecules_Å": {"H···H": 2.21, "C···H": 2.86, "C···C": 3.82, "Al···C": 4.11}, "space_group": "Pca2_1", "hall_symbol": "P 2c -2ac", "cell_Å_and_degrees": [24.036, 6.337, 11.636, 90.0, 90.0, 90.0], "fractional_sites": "Al 0.3784 0.2588 0.8007; Al 0.3703 0.2405 0.5570; N 0.2697 0.1839 0.6926; N 0.4792 0.3014 0.6631; N 0.3279 0.1216 0.6863; N 0.4217 0.3721 0.6712; C 0.2304 0.8145 0.6921; C 0.2442 0.0162 0.5086; C 0.1729 0.1375 0.6517; C 0.5201 0.6679 0.6680; C 0.5095 0.4527 0.8482; C 0.5767 0.3396 0.6957; C 0.2302 0.0348 0.6365; C 0.5204 0.4438 0.7187; C 0.3394 0.4956 0.8772; C 0.4168 0.0285 0.8831; C 0.3305 0.4696 0.4762; C 0.4110 0.0178 0.4730; H 0.2589 0.1914 0.7780; H 0.4895 0.2922 0.5774; H 0.2714 0.7369 0.6866; H 0.2010 0.7091 0.6475; H 0.2183 0.8221 0.7834; H 0.2125 0.9193 0.4651; H 0.2846 0.9379 0.4946; H 0.2452 0.1739 0.4689; H 0.1627 0.1545 0.7437; H 0.1404 0.0401 0.6116; H 0.1724 0.2951 0.6119; H 0.5518 0.7667 0.7101; H 0.4800 0.7499 0.6805; H 0.5293 0.6639 0.5753; H 0.5427 0.5450 0.8899; H 0.5096 0.2931 0.8852; H 0.4696 0.5311 0.8679; H 0.5845 0.3264 0.6024; H 0.5777 0.1801 0.7330; H 0.6107 0.4334 0.7337; H 0.2963 0.4614 0.9038; H 0.3371 0.6346 0.8200; H 0.3619 0.5463 0.9552; H 0.4382 0.0818 0.9617; H 0.4487 0.9553 0.8275; H 0.3876 0.9033 0.9093; H 0.3577 0.6075 0.4612; H 0.2943 0.5241 0.5263; H 0.3148 0.4210 0.3910; H 0.3844 0.9430 0.4072; H 0.4256 0.8906 0.5306; H 0.4482 0.0766 0.4275; H 0.3315 0.9600 0.6967; H 0.4196 0.5342 0.6614"}, "gas": {"Al2(C4H11N2)2(Me)4": {"search": "The learned potential OrbMol-v2 relaxed 40 shaken starts, with any groups turned, and no other isomer tried. DFT relaxed the shape that it has in the crystal's start, and the potential's lowest. They ended within 0.3 kJ/mol.", "ligand_atoms_at_bonding_distance": "Al has 2 C and 2 N (×2)", "dipole_D": 0.0, "structure_Å": "Al 1.022 0.393 0.911; Al -1.022 -0.393 -0.911; N 1.579 -1.732 -1.022; N -1.579 1.732 1.022; N 0.940 -0.431 -0.911; N -0.940 0.431 0.911; C 2.916 -1.099 -3.060; C 0.712 -2.300 -3.256; C 2.689 -3.463 -2.243; C -2.916 1.099 3.060; C -0.712 2.300 3.256; C -2.689 3.463 2.243; C 1.969 -2.120 -2.401; C -1.969 2.120 2.401; C 1.687 -0.957 2.189; C 1.851 2.165 0.677; C -1.851 -2.165 -0.677; C -1.687 0.957 -2.189; H 2.435 -1.711 -0.453; H -2.435 1.711 0.453; H 2.431 -0.122 -3.221; H 3.239 -1.456 -4.050; H 3.816 -0.944 -2.443; H 0.987 -2.659 -4.259; H 0.169 -1.350 -3.385; H 0.034 -3.032 -2.793; H 3.588 -3.356 -1.613; H 3.009 -3.846 -3.223; H 2.022 -4.200 -1.772; H -3.239 1.456 4.050; H -2.431 0.122 3.221; H -3.816 0.944 2.443; H -0.987 2.659 4.259; H -0.034 3.032 2.793; H -0.169 1.350 3.385; H -3.588 3.356 1.613; H -2.022 4.200 1.772; H -3.009 3.846 3.223; H 2.746 -1.218 2.017; H 1.116 -1.900 2.139; H 1.632 -0.596 3.231; H 2.084 2.661 1.633; H 1.196 2.848 0.110; H 2.804 2.088 0.124; H -2.804 -2.088 -0.124; H -1.196 -2.848 -0.110; H -2.084 -2.661 -1.633; H -1.632 0.596 -3.231; H -1.116 1.900 -2.139; H -2.746 1.218 -2.017; H 1.384 0.242 -1.556; H -1.384 -0.242 1.556"}, "AlC6H17N2 (the monomer)": {"search": "The learned potential OrbMol-v2 relaxed 56 shaken starts, with its groups turned and its ligands swung about the metal. DFT relaxed the shape that it has in the crystal's start, and the potential's lowest. The second ended lower, by 10.3 kJ/mol. A longer search with the potential, from another seed, then proposed a form. DFT relaxed that, which gained under 0.3 kJ/mol, if anything.", "net_unpaired_electrons": 0, "ligand_atoms_at_bonding_distance": "Al has 2 C and 2 N", "dipole_D": 2.86, "structure_Å": "Al 0.962 -0.754 -1.032; N -0.853 -0.382 -1.135; N -0.260 0.599 -0.197; C 2.223 0.161 -2.239; C 1.521 -2.330 -0.001; C -1.029 -0.538 1.850; C -0.165 1.825 1.886; C -2.395 1.307 0.824; C -0.981 0.794 1.106; H -1.432 0.096 -1.828; H -0.145 1.524 -0.635; H 3.196 0.351 -1.756; H 1.843 1.130 -2.606; H 2.436 -0.452 -3.132; H 0.674 -2.862 0.459; H 2.223 -2.062 0.807; H 2.054 -3.050 -0.646; H -1.589 -0.419 2.790; H -0.015 -0.891 2.091; H -1.527 -1.299 1.233; H -0.632 2.022 2.862; H -0.108 2.784 1.344; H 0.860 1.462 2.059; H -2.947 0.578 0.213; H -2.367 2.270 0.287; H -2.947 1.460 1.764"}}}, "run_times": ["r²SCAN single point on a molecule, to choose its spin, in VASP, 2 runs (26 to 52 atoms): 51 to 67 s each on 16 vCPUs (AMD EPYC, Intel Xeon).", "rev-vdW-DF2 relaxation of a crystal and its cell in VASP (208 atoms): 909 s on 32 vCPUs (AMD EPYC).", "single points on a crystal, up to r²SCAN+rVV10, in VASP (208 atoms): 536 s on 32 vCPUs (AMD EPYC).", "single points on a crystal, up to PBE0, in VASP (208 atoms): 4,754 s on 32 vCPUs (AMD EPYC).", "rev-vdW-DF2 single point on a molecule in its crystal's shape, in VASP (52 atoms): 265 s on 16 vCPUs (AMD EPYC).", "a search of a molecule's shapes, with the learned potential OrbMol-v2, 3 runs (26 to 52 atoms): 63 to 113 s each on 8 vCPUs (Intel Xeon).", "rev-vdW-DF2 relaxation of a molecule in VASP, 5 runs (26 to 52 atoms): 202 to 1,089 s each on 16 vCPUs (AMD EPYC).", "single points on a molecule, up to r²SCAN+rVV10, in VASP, 2 runs (26 to 52 atoms): 167 to 345 s each on 16 vCPUs (AMD EPYC).", "single points on a molecule, up to PBE0, in VASP, 2 runs (26 to 52 atoms): 115 to 584 s each on 16 vCPUs (AMD EPYC)."]}